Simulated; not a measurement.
{"formula": "FeZnAl2", "space_group": "P4/mmm", "property": "plasma frequency and Fermi velocity", "method": {"name": "r²SCAN", "program": "The DFT code and BoltzTraP2 26.3.1", "known_error": "In our tests on 28 metals, its plasma frequencies missed the measured ones by 13% in the median and were mostly too high, most of all in the magnets Fe and FeSn, at 1.7 and 2.6 times the measured."}, "notes": ["BoltzTraP2 interpolated the bands from 468 irreducible k-points. The sums over the Fermi surface are at 300 K, without spin–orbit coupling. The plasma frequency is Drude's, unscreened. All electrons are taken to have one mean free path λ, which isn't calculated. Correlations that make electrons heavier are left out.", "These are the figures of the magnetic order that is given, and can change much with that order.", "The remaining notes are on the crystal's structure and ground state.", "r²SCAN puts the magnetic metals Cr, Fe and Co too low in energy beside many of their compounds, so one that has been made can seem unstable, most of all where that element is among its competing phases.", "r²SCAN can give a metal moments that are too large, or that the real one lacks, and can choose the wrong order."], "values": {"plasma_frequency_eV": 4.45, "rms_fermi_velocity_1e5_m_per_s": 6.25, "resistivity_times_mean_free_path_1e-16_ohm_m2": 17.0, "lowest_plasma_frequency_eV": 4.11, "highest_plasma_frequency_eV": 4.62, "resistivity_times_mean_free_path_along_best_axis_1e-16_ohm_m2": 16.2, "resistivity_times_mean_free_path_along_worst_axis_1e-16_ohm_m2": 19.0}, "structure": {"cell": {"a": 2.999, "c": 5.867}, "sites": [["Fe", "1a", 0, 0, 0], ["Zn", "1b", 0, 0, 0.5], ["Al", "2h", 0.5, 0.5, 0.2256]], "relaxed_in": "r²SCAN", "starting_structure": "a calculated one from the Alexandria database"}, "ground_state": {"method": "r²SCAN", "program": "dft", "energy_above_hull_meV_per_atom": 72, "magnetic_order": "antiferromagnetic"}, "notes_on_the_results": {"notes": ["The plasma frequency is 4.62 eV in the ab plane and 4.11 along c, with a root mean square of 4.45. On their own k-mesh, these sums have 0.26 states per eV and atom at the Fermi level.", "The resistivity times λ is 16.2 × 10⁻¹⁶ Ω m² in the ab plane and 19.0 along c, with a harmonic mean of 17.0."]}, "run_times": {"this_property": ["r²SCAN single point with band energies, 5 runs (8 atoms, 810 k-points, spin-polarised): from 13 s (bands at 84 k-points) to 18 s (bands at 320 k-points) on 16 vCPUs, summing to 73 s.", "BoltzTraP2, band interpolation and Boltzmann transport, 3 runs (8 atoms, 8 bands): from 19 s (84 irreducible k-points) to 24 s (468 irreducible k-points) on 4 vCPUs (AMD EPYC), summing to 62 s.", "Together these used 24 vCPU-minutes."]}}